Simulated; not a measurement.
{"formula": "BaBi2Nb2O9", "space_group": "I4/mmm", "property": "Seebeck coefficient against doping and temperature", "of": {"carriers": "electrons"}, "method": {"name": "Boltzmann equation at a constant relaxation time, on r²SCAN's bands with spin–orbit coupling", "program": "The DFT code and BoltzTraP2 26.3.1", "known_error": "In our only tests with gaps over 1 eV in r²SCAN, on three oxides and TiCoSb, whose gaps reach 2.2 eV, it fell short of all 14 measured coefficients, typically by a third. Our checks add no k-points between the lines that a note describes, so a value can occasionally be off by several times what they show, above all where many bands cross near an edge, as in a supercell."}, "notes": ["Each mass is that of one parabolic band with as many electrons and the same conductivity or Seebeck coefficient.", "While one sign of carrier conducts, the coefficient depends on how the relaxation time changes with energy, and not on its length. The second set of values has scattering in proportion to the density of states, which in doped crystals missed measurements by more, nearly always falling short, and sometimes had the wrong sign.", "The highest power factor is sought among the dopings of 10¹⁷ to 10²¹ per cm³ that give the coefficient the carriers' own sign, and leave the Fermi level within 0.5 eV of the gap.", "Doping only moves the Fermi level in the static crystal's bands, which is crude at 10²¹ per cm³. Phonon drag and polarons are left out, and whether the crystal can be so doped or so heated isn't calculated.", "The remaining notes are on the crystal's structure and ground state.", "The gap in r²SCAN is typically 20 to 30% too narrow, by our tests."], "caution": "Some of these results are doubtful; see the notes after them.", "structure": {"cell": {"a": 3.943, "c": 24.663}, "sites": [["Ba", "2a", 0, 0, 0], ["Bi", "4e", 0, 0, 0.2012], ["Nb", "4e", 0, 0, 0.4105], ["O", "2b", 0, 0, 0.5], ["O", "4d", 0, 0.5, 0.25], ["O", "4e", 0, 0, 0.3351], ["O", "8g", 0, 0.5, 0.0822]], "relaxed_in": "r²SCAN", "starting_structure": "a calculated one from the Open Quantum Materials Database"}, "values": {"net_doping_per_cm3": [1e+18, 1e+19, 1e+20, 1e+21], "seebeck_coefficient_microvolt_per_K": {"300 K": [-493, -298, -123, -46], "600 K": [-592, -395, -208, -80], "900 K": [-656, -458, -266, -108]}, "seebeck_coefficient_with_scattering_by_density_of_states_microvolt_per_K": {"300 K": [-446, -248, -71, -34], "600 K": [-526, -328, -141, -53], "900 K": [-585, -387, -197, -70]}, "seebeck_coefficient_by_axis_microvolt_per_K": {"a": {"300 K": [-493, -297, -122, -47], "600 K": [-592, -394, -208, -81], "900 K": [-656, -458, -267, -109]}, "c": {"300 K": [null, null, null, null], "600 K": [null, null, null, null], "900 K": [null, null, null, null]}}, "conductivity_over_relaxation_time_1e18_per_ohm_m_s": {"300 K": [0.059, 0.58, 5.5, 36], "600 K": [0.05, 0.5, 4.7, 36], "900 K": [0.044, 0.44, 4.2, 35]}, "conductivity_over_relaxation_time_by_axis_1e18_per_ohm_m_s": {"a": {"300 K": [0.088, 0.87, 8.2, 54], "600 K": [0.074, 0.74, 7.0, 53], "900 K": [0.065, 0.65, 6.2, 52]}, "c": {"300 K": [null, null, null, null], "600 K": [null, null, null, null], "900 K": [null, null, null, null]}}, "undoped_seebeck_coefficient_microvolt_per_K": {"900 K": -820}, "undoped_seebeck_coefficient_with_scattering_by_density_of_states_microvolt_per_K": {"900 K": -1032}, "undoped_seebeck_coefficient_by_axis_microvolt_per_K": {"a": {"900 K": -818}, "c": {"900 K": null}}, "undoped_conductivity_over_relaxation_time_1e18_per_ohm_m_s": {"900 K": 0.0001}, "undoped_conductivity_over_relaxation_time_by_axis_1e18_per_ohm_m_s": {"a": {"900 K": 0.00015}, "c": {"900 K": null}}, "undoped_carriers_of_each_sign_per_cm3": {"900 K": 2000000000000000.0}, "fermi_level_above_the_conduction_band_bottom_eV": {"300 K": [-0.09, -0.03, 0.06, 0.26], "600 K": [-0.23, -0.11, 0.02, 0.25], "900 K": [-0.4, -0.23, -0.03, 0.24]}, "conductivity_mass_in_electron_masses": {"300 K": [0.48, 0.48, 0.51, 0.78], "600 K": [0.56, 0.57, 0.6, 0.79], "900 K": [0.65, 0.65, 0.67, 0.81]}, "seebeck_mass_in_electron_masses": {"300 K": [1.0, 1.0, 1.0, 1.6], "600 K": [1.1, 1.1, 1.1, 1.4], "900 K": [1.2, 1.2, 1.2, 1.3]}, "highest_power_factor_over_relaxation_time_1e10_W_per_m_K2_s": {"300 K": 8.5, "600 K": 25, "900 K": 43}, "doping_at_that_power_factor_per_cm3": {"300 K": 7e+19, "600 K": 6e+20, "900 K": 6e+20}, "seebeck_coefficient_at_that_power_factor_microvolt_per_K": {"300 K": -146, "600 K": -103, "900 K": -139}, "gap_of_these_bands_eV": 1.89}, "ground_state": {"method": "r²SCAN", "program": "dft", "energy_above_hull_meV_per_atom": 21, "magnetic_order": "none"}, "notes_on_the_results": {"notes": ["The bands have a gap of 1.89 eV, against a gap of 1.90 eV without spin–orbit coupling.", "The sums count the calculated bands' states within 1.2 eV of the band edges, with BoltzTraP2's limit on the Fermi function's argument (fd._FD_XMAX) set to 60. For the second set, our script finds the mean squared velocity at each energy in bins of 0.005 meV, on up to eight randomly shifted k-meshes.", "BoltzTraP2 interpolated the bands from 360 k-points that symmetry leaves distinct, and misses further points near the edges by about 1 meV. The crystal's lattice planes lie up to 12.3 Å apart, so each k-point near a band edge was put on a line of 16 across the zone, at right angles to those planes. As a check, the sums were repeated with lines of half as many, and with a Fourier series that is smoother from one line to the next, each time with other random shifts. That changes the given tables of Seebeck coefficients and conductivities by 5% or less, with a coefficient's size taken as at least 86 μV/K and at most 500. Any that it changes by over 5%, or doesn't give, is null, as is an axis's coefficient wherever its conductivity is. So is any mass or power factor that rests on one, or itself changes by over 10%, or whose best doping isn't settled.", "The undoped values hang on the gap, and the coefficient above all on the assumption that electrons and holes have the same relaxation time. At 900 K they hold only for a perfect crystal, since a real one's defects can outnumber so few carriers. At 300 and 600 K so few carriers cross the gap that they aren't given.", "The values without an axis are for grains of all orientations side by side. It can conduct under 5% as well along c as it does at best, so the coefficient there is of little use.", "The remaining notes are on the crystal's structure and ground state.", "The crystal lies 21 meV per atom above another structure of this formula, one from the Materials Project in space group Cmc2_1."]}, "run_times": {"this_property": ["r²SCAN+SOC single point with band energies, 3 runs (14 atoms, 49 k-points): from 16 s (bands at 40 k-points) to 22 s (bands at 77 k-points) on 16 vCPUs (AMD EPYC), summing to 55 s.", "r²SCAN+SOC single point with band energies, 2 runs (14 atoms, 49 k-points): 1.8 min (bands at 129 k-points) and 2.0 min (bands at 130 k-points) on 4 vCPUs (Intel Xeon).", "BoltzTraP2, band interpolation and Boltzmann transport, 3 runs (14 atoms, 11 bands): from 15 s (197 irreducible k-points) to 23 s (360 irreducible k-points) on 4 vCPUs (AMD EPYC), summing to 54 s.", "Together these used 33 vCPU-minutes."]}}